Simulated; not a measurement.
{"formula": "Sc4HfAl3", "space_group": "P4/mmm", "property": "plasma frequency and Fermi velocity", "method": {"name": "r²SCAN", "program": "The DFT code and BoltzTraP2 26.3.1", "known_error": "In our tests on 28 metals, its plasma frequencies missed the measured ones by 13% in the median and were mostly too high, most of all in the magnets Fe and FeSn, at 1.7 and 2.6 times the measured."}, "notes": ["BoltzTraP2 interpolated the bands from 330 irreducible k-points. The sums over the Fermi surface are at 300 K, without spin–orbit coupling. The plasma frequency is Drude's, unscreened. All electrons are taken to have one mean free path λ, which isn't calculated. Correlations that make electrons heavier are left out."], "values": {"plasma_frequency_eV": 3.23, "rms_fermi_velocity_1e5_m_per_s": 3.78, "resistivity_times_mean_free_path_1e-16_ohm_m2": 19.4, "lowest_plasma_frequency_eV": 1.73, "highest_plasma_frequency_eV": 3.76, "resistivity_times_mean_free_path_along_best_axis_1e-16_ohm_m2": 14.7, "resistivity_times_mean_free_path_along_worst_axis_1e-16_ohm_m2": 53.7}, "structure": {"cell": {"a": 3.298, "c": 14.897}, "sites": [["Sc", "2g", 0, 0, 0.1411], ["Sc", "2g", 0, 0, 0.3804], ["Hf", "1c", 0.5, 0.5, 0], ["Al", "1d", 0.5, 0.5, 0.5], ["Al", "2h", 0.5, 0.5, 0.261]], "relaxed_in": "r²SCAN", "starting_structure": "a calculated one from the Alexandria database"}, "ground_state": {"method": "r²SCAN", "program": "dft", "energy_above_hull_meV_per_atom": 58, "magnetic_order": "none"}, "notes_on_the_results": {"notes": ["The plasma frequency is 3.76 eV in the ab plane and 1.73 along c, with a root mean square of 3.23. On their own k-mesh, these sums have 0.57 states per eV and atom at the Fermi level.", "The resistivity times λ is 14.7 × 10⁻¹⁶ Ω m² in the ab plane and 53.7 along c, with a harmonic mean of 19.4."]}, "run_times": {"this_property": ["r²SCAN single point with band energies, 2 runs (8 atoms, 288 k-points): 13 s (bands at 63 k-points) and 14 s (bands at 128 k-points) on 4 vCPUs (AMD EPYC).", "r²SCAN single point with band energies, 3 runs (8 atoms, 288 k-points): from 9 s (bands at 330 k-points) to 12 s (bands at 320 k-points) on 16 vCPUs (AMD EPYC), summing to 33 s.", "BoltzTraP2, band interpolation and Boltzmann transport, 3 runs (8 atoms, 6 bands): from 4 s (63 irreducible k-points) to 5 s (128 irreducible k-points) on 4 vCPUs (AMD EPYC), summing to 13 s.", "Together these used 11 vCPU-minutes."]}}